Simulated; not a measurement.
{"property": "core-level binding energies and their shifts (XPS)", "surface": "bare cubic TaN(100), distorted", "species": "ZnEt2 (diethylzinc), adsorbed whole. Its Zn is bonded to 1 N and 2 Ta of the surface; 2 of its C are each bonded to 1 Ta of the surface.", "series": ["Core levels after adsorption of ZnEt2 on the bare (100) faces of cubic nitrides and carbides, changing the compound"], "slab": "The slab was cut from the bulk crystal, with 3 atomic layers. The lowest is held at the bulk's places. The best arrangements from annealing with the learned potential PET-MAD-S were at most 0.01 eV lower in DFT. Here its cell has 48 Ta, 48 N, Zn, 4 C and 10 H in all, on 1.54 nm², which makes 0.65 of the added species per nm². Real cubic TaN has vacancies. This perfect, thin slab distorts, which lifts one top N in four and lowers the energy by about 0.17 eV for each top Ta. That pattern is this cell's, not a measured one, and an adsorbate can change it. The clean face is metastable, as a rearranged form of a slab of 64 atoms lies about 0.9 eV lower in r²SCAN+rVV10.", "definition": "A binding energy is the energy that takes one electron out of that atom's core shell, with the other electrons relaxed and the nuclei held, as in the main line of an X-ray photoelectron spectrum (XPS). It counts from the Fermi level. For a shift from a gas, the clean face's work function is added. A shift is this line less the other, so that a positive one is a higher binding energy. Its initial-state part is the change in the depth of the shell's Kohn–Sham level without a hole, and its final-state part is the rest, which is negative where the hole is better screened. Satellites, multiplets and vibrations are left out.", "method": "Plane-wave PAW DFT in VASP 6.6.1, in r²SCAN, RPBE and PBEsol, all on that one structure, with a cutoff of 450 eV, real-space projectors, Gaussian smearing of 0.15 eV, a Γ-centred 3×3 mesh, and the Coulomb kernel cut off across the vacuum. The PAW files are Ta_pv, N_GW, Zn, C and H. Each energy is the difference of two self-consistent total energies, with and without the hole (ΔSCF). The hole is spherical and has no spin, and the rest of the core is frozen. The runs have no spin. The electron goes to the Fermi level. Our own classical correction, for a charge and its mirror image with the calculated dipole, takes out the repulsion of the hole's periodic images. Charges are Bader's, from critic2, and count the hole's own. They're only a rough guide to a shift, since a hole makes its atom's basin swell, and the border between two atoms of one element moves easily. So a species' gain of Bader electrons overstates what the hole draws from the slab, most of all where its atom is bonded to the surface. A bond here is a distance within about 0.4 Å of the sum of two covalent radii.", "scale": "The calculation gives only differences, so each functional is made to match one measured line of each element, which no shift depends on: Zn 2p3/2 at 1021.8 eV from the Fermi level in zinc (as given by the X-Ray Data Booklet); C 1s at 290.84 eV in CH4 gas (as given by Wang and Chong, 2025); Ta 4f7/2 at 21.6 eV from the Fermi level in tantalum (as given by the X-Ray Data Booklet); N 1s at 405.52 eV in NH3 gas (as given by Jana and Herbert, 2023).", "known_errors": "Our lab check was on faces of metals, clean and with atoms or small molecules. r²SCAN missed 19 measured shifts of the substrate's own top atoms by 0.07 eV on average, or 20% of their mean size (RPBE by 0.06 eV and PBEsol by 0.06 eV), and by 0.1 at most, and had the right sign in 15 of the 15 of 0.2 eV or more. It missed 34 binding energies by 0.20 eV on average, or 0.05% (RPBE by 0.26 eV and PBEsol by 0.27 eV), and by 0.7 at most. In a change of those from one species or surface to another it missed by 0.29 eV, or 23% of the changes' mean size. That met our own marks. It had no case like this one, with such a species on this sort of substrate, so these values' errors may be larger. The scale of Zn and Ta is set in a metallic crystal, and carries over to other materials less well. On such scales r²SCAN's binding energies of gases were off from measurements by -0.1 to +0.1 eV for Sn, -1.2 to -0.3 eV for Ti, -1.1 to -0.3 eV for Cr, +0.3 to +0.4 eV for Fe and +0.2 to +0.9 eV for Co (at most 0.3%), and no other element was tested. A distance between such a line and another element's has that error too, and shifts between like compounds should be surer. On the molecules by which we chose the PAW files, r²SCAN's shifts differed on average from those of all-electron PySCF, whose whole core relaxes, by 0.14 eV for Zn (6%; 3 molecules; 0.29 eV in the final-state part alone), 0.05 eV for C (1%; 10 molecules; 0.03 eV in the final-state part alone), 0.19 eV for Ta (6%; 3 molecules; 0.07 eV in the final-state part alone) and 0.04 eV for N (1%; 8 molecules; 0.02 eV in the final-state part alone). In tests on Al, Cu or Ru, a line moved by 0.02 eV on average and 0.07 at most with the holes twice as far apart, at the same coverage (6 holes, in PBEsol); by 0.01 eV on average and 0.02 at most with a finer k-mesh (6 holes, in PBEsol); by 0.04 eV on average and 0.14 at most with a cutoff of 600 eV and exact projectors (6 holes, in r²SCAN). At the top of a tall species the holes' distance moved one by 0.11 eV. No thicker slab of a metal was tested. No shift of a surface species from a free molecule was checked against measurements, and such a one also has the error of the face's vacuum level. The lines are for this coverage, and include the field of the species in the other cells. In three PBEsol tests outside metals, a quarter of the coverage moved a line by 0.14 to 0.37 eV, or 14 to 27% of the species' change to the vacuum level. A line also depends on its structure: bonds 0.02 Å shorter moved one molecule's Hf 4f by 0.22 eV.", "substrate": {"about": "Its own lines are of a hole in a supercell of 128 atoms of the bulk crystal, at the slab's calculated lattice. The scales' crystals have lattices of their own, so even a pure metal's line can differ a little from the one that sets its scale.", "doubt": "Ta's levels in the clean slab's middle lie 0.8 eV higher than the bulk's, from the Fermi level in r²SCAN. So the slab is probably too thin, or too distorted, and its lines and shifts may be off by as much.", "binding_energy_eV": {"Ta 4f7/2": {"r²SCAN": 24.02, "RPBE": 23.92, "PBEsol": 23.89}, "N 1s": {"r²SCAN": 398.42, "RPBE": 398.45, "PBEsol": 398.64}}, "clean_face's_work_function_eV": {"r²SCAN": 3.28, "RPBE": 3.18, "PBEsol": 3.49}, "work_function_with_the_species_in_r²SCAN_eV": 2.99}, "lines": [{"line": "Zn 2p3/2", "atom": "Zn1", "which_is": "Zn in ZnEt2, bonded to 2 C, and to N and 2 Ta of the surface", "atoms_like_it_with_itself": 1, "bond_lengths_ang": {"C": [1.98, 1.99], "surface N": [2.07], "surface Ta": [2.8, 2.8]}, "height_over_the_clean_face's_outermost_heavy_atom_ang": 1.7, "binding_energy_eV": {"r²SCAN": 1022.45, "RPBE": 1022.38, "PBEsol": 1022.33}, "shifts": [{"from": "free ZnEt2's Zn bonded to 2 C", "eV": {"r²SCAN": -2.69, "RPBE": -2.72, "PBEsol": -2.55}, "initial-state_part_in_r²SCAN_eV": 0.1, "final-state_part_in_r²SCAN_eV": -2.79}], "in_r²SCAN": {"bader_charge_without_and_with_the_hole_e": [0.8, 1.16], "species'_gain_of_bader_electrons_with_the_hole": 0.59, "correction_for_the_hole's_images_already_included_eV": -0.01}}, {"line": "C 1s", "atom": "C2", "which_is": "C in ZnEt2, bonded to 2 H, C and Zn, and to Ta of the surface", "atoms_like_it_with_itself": 2, "bond_lengths_ang": {"H": [1.1, 1.1], "C": [1.53], "Zn": [1.99], "surface Ta": [2.81]}, "height_over_the_clean_face's_outermost_heavy_atom_ang": 2.1, "binding_energy_eV": {"r²SCAN": 284.76, "RPBE": 284.73, "PBEsol": 284.74}, "shifts": [{"from": "free ZnEt2's C bonded to 2 H, C and Zn", "eV": {"r²SCAN": -1.42, "RPBE": -1.52, "PBEsol": -1.38}, "initial-state_part_in_r²SCAN_eV": 0.8, "final-state_part_in_r²SCAN_eV": -2.22}], "in_r²SCAN": {"bader_charge_without_and_with_the_hole_e": [-0.36, -1.16], "species'_gain_of_bader_electrons_with_the_hole": 0.44, "correction_for_the_hole's_images_already_included_eV": -0.03}}, {"line": "C 1s", "atom": "C3", "which_is": "C in ZnEt2, bonded to 3 H and C", "atoms_like_it_with_itself": 2, "bond_lengths_ang": {"H": [1.09, 1.09, 1.1], "C": [1.53]}, "height_over_the_clean_face's_outermost_heavy_atom_ang": 2.6, "binding_energy_eV": {"r²SCAN": 285.57, "RPBE": 285.49, "PBEsol": 285.37}, "shifts": [{"from": "free ZnEt2's C bonded to 3 H and C", "eV": {"r²SCAN": -1.52, "RPBE": -1.66, "PBEsol": -1.55}, "initial-state_part_in_r²SCAN_eV": 0.7, "final-state_part_in_r²SCAN_eV": -2.22}], "in_r²SCAN": {"bader_charge_without_and_with_the_hole_e": [0.03, -1.11], "species'_gain_of_bader_electrons_with_the_hole": 0.45, "range_of_the_like_atoms'_initial-state_shifts_from_this_one_eV": [0.0, 0.06], "correction_for_the_hole's_images_already_included_eV": -0.04}}, {"line": "Ta 4f7/2", "atom": "Ta4", "which_is": "surface Ta bonded to 5 N, and to Zn and C of the species", "atoms_like_it_with_itself": 2, "bond_lengths_ang": {"N": [2.19, 2.22, 2.28, 2.29, 2.31], "species Zn": [2.8], "species C": [2.81]}, "height_over_the_clean_face's_outermost_heavy_atom_ang": -0.6, "binding_energy_eV": {"r²SCAN": 23.86, "RPBE": 23.73, "PBEsol": 23.71}, "shifts": [{"from": "the substrate's own line", "eV": {"r²SCAN": -0.16, "RPBE": -0.18, "PBEsol": -0.18}, "initial-state_part_in_r²SCAN_eV": -0.25, "final-state_part_in_r²SCAN_eV": 0.09}], "in_r²SCAN": {"bader_charge_without_and_with_the_hole_e": [1.71, 1.2], "correction_for_the_hole's_images_already_included_eV": 0.0}}, {"line": "N 1s", "atom": "N5", "which_is": "surface N bonded to 4 Ta, and to Zn of the species", "atoms_like_it_with_itself": 1, "bond_lengths_ang": {"Ta": [2.13, 2.13, 2.28, 2.28], "species Zn": [2.07]}, "height_over_the_clean_face's_outermost_heavy_atom_ang": 0.2, "binding_energy_eV": {"r²SCAN": 397.72, "RPBE": 397.75, "PBEsol": 397.95}, "shifts": [{"from": "the substrate's own line", "eV": {"r²SCAN": -0.7, "RPBE": -0.69, "PBEsol": -0.69}, "initial-state_part_in_r²SCAN_eV": -0.63, "final-state_part_in_r²SCAN_eV": -0.07}], "in_r²SCAN": {"bader_charge_without_and_with_the_hole_e": [-1.62, -1.39], "correction_for_the_hole's_images_already_included_eV": 0.0}}], "agreement_of_the_functionals": {"shifts_whose_sign_they_agree_on": 5, "shifts_whose_sign_they_disagree_on": 0, "their_mean_span": "0.10 eV, or 7% of the shifts' mean size"}, "clean_face's_top_atoms'_binding_energies_in_r²SCAN_eV": ["N bonded to 5 Ta, 0.0 Å deep: 397.65", "Ta bonded to 5 N, 0.7 Å deep: 23.85", "N bonded to 5 Ta, 0.6 Å deep: 397.33"], "structure": {"about": "In Å, with z along the outward normal. The atoms with lines are numbered, and the rest of the species and the slab's nearest atoms follow.", "cell_ang": [[12.409, 0.0, 0.0], [0.0, 12.409, 0.0], [0.0, 0.0, 19.0]], "atoms": ["Zn1 0.00 0.00 0.00", "C2 -0.54 1.87 0.39", "C3 -2.00 1.97 0.85", "Ta4 -0.15 1.49 -2.36", "N5 1.37 -0.01 -1.56", "H -2.17 1.39 1.77", "H -2.32 2.99 1.03", "H -2.70 1.54 0.11", "H 0.14 2.08 1.23", "H -0.31 2.70 -0.29", "C -2.10 -1.86 0.79", "C -0.63 -1.84 0.40", "H -2.74 -1.38 0.03", "H -2.50 -2.87 0.93", "H -2.28 -1.30 1.70", "H 0.01 -2.07 1.26", "H -0.40 -2.69 -0.27", "Ta 2.71 -1.44 -2.39", "Ta 2.71 1.42 -2.39", "N -0.32 1.35 -4.54", "N 1.34 3.12 -2.12", "Ta -0.15 -1.50 -2.36", "N -1.88 0.00 -2.29", "N -1.80 3.10 -2.32", "N -1.80 -3.12 -2.32", "Ta -3.50 -1.64 -2.41", "N 1.34 -3.13 -2.11", "Ta -3.50 1.62 -2.41", "Ta 1.35 -0.01 -4.40", "Ta 1.13 3.09 -4.43", "Ta -0.14 4.75 -2.42", "Ta -0.14 7.65 -2.42", "Ta -1.60 3.09 -4.48", "N 4.38 -0.01 -2.29", "Ta -2.04 -0.01 -4.46", "N -4.90 3.11 -1.72", "N -4.90 -3.12 -1.72", "N -4.96 -0.01 -2.09"]}, "run_times": ["the ground state of a slab in VASP, in PBEsol and then RPBE and then r²SCAN (111 atoms): 2,355 s on 16 vCPUs (Intel Xeon).", "a core hole of a slab in VASP, in PBEsol and then RPBE and then r²SCAN, 5 runs (111 atoms): 2,129 to 3,809 s each on 16 vCPUs (AMD EPYC, Intel Xeon)."]}